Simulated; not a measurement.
{"formula": "LaRhAsF", "space_group": "P4/nmm", "property": "relaxed structure and formation energy", "method": {"name": "r²SCAN", "program": "dft", "known_error": "On compounds other than oxides and halides in our tests, it missed measured formation enthalpies by 0.06 eV per atom and volumes by 1.6% on average. Its competing phases and elements may have used any of our builds. Put on one zero, their energies agreed within 0.13 meV per atom in nine of ten, but about one magnetic run in fifty ended in another state."}, "notes": ["A learned potential took the relaxation's first steps, and DFT finished it. No distortion of lower symmetry was looked for, except any that an order of spins or orbitals brings, so the crystal may be unstable against one.", "The hull is built from a list of measured and predicted phases of these elements, in the same method. Most of those were relaxed by a learned potential and then loosely by DFT, which in a few left the potential's cell as it was.", "In our tests the cohesive energies of 22 transition metals missed by 0.4 eV per atom on average, and a compound carries its elements' errors in proportion.", "The states at the Fermi level are averaged over about 0.1 eV.", "The formation energy is relative to double hcp La, fcc Rh, black As (not its usual form) and F₂ molecules.", "Our list of phases has no other structure of this formula, so none was compared."], "structure": {"origin_choice": 2, "cell": {"a": 4.034, "c": 8.736}, "sites": [["La", "2c", 0.25, 0.25, 0.3141], ["Rh", "2a", 0.75, 0.25, 0], ["As", "2c", 0.25, 0.25, 0.8348], ["F", "2b", 0.75, 0.25, 0.5]], "relaxed_in": "r²SCAN", "before_relaxation": {"source": "a calculated one from the Alexandria database", "space_group": "P4/nmm", "origin_choice": 2, "cell": {"a": 4.062, "c": 8.769}, "sites": [["La", "2c", 0.25, 0.25, 0.3133], ["Rh", "2a", 0.75, 0.25, 0], ["As", "2c", 0.25, 0.25, 0.8331], ["F", "2b", 0.75, 0.25, 0.5]]}}, "values": {"formation_energy_eV_per_atom": -2.237, "energy_above_hull_meV_per_atom": 52, "cohesive_energy_eV_per_atom": 5.52, "band_gap_eV": 0.0, "states_at_fermi_level_per_eV_per_atom": 0.29, "unenhanced_sommerfeld_coefficient_mJ_per_K2_per_mol_of_atoms": 0.67, "density_g_per_cm3": 7.84, "volume_Å3_per_atom": 17.77, "magnetic_order": "none", "dimensions_of_bonding": 3, "is_polar": false, "nearest_neighbours_Å": {"Rh–As": 2.48, "La–F": 2.59}, "neighbours": {"La": "4 F at 2.59 Å, 4 As at 3.14 Å and 4 Rh at 3.41 Å", "Rh": "4 As at 2.48 Å, 4 Rh at 2.85 Å and 4 La at 3.41 Å [RhAs₄ tetrahedron]", "As": "4 Rh at 2.48 Å and 4 La at 3.14 Å", "F": "4 La at 2.59 Å"}, "lowest_mixture_of_other_formulas": [{"formula": "LaRh3As2", "space_group": "C2/m", "share_of_atoms": 0.5, "formation_energy_eV_per_atom": -0.96, "structure_is_from": "Alexandria"}, {"formula": "LaF3", "space_group": "P-3c1", "share_of_atoms": 0.333, "formation_energy_eV_per_atom": -4.508, "structure_is_from": "the Materials Project"}, {"formula": "LaAs", "space_group": "Fm-3m", "share_of_atoms": 0.167, "formation_energy_eV_per_atom": -1.838, "structure_is_from": "the Materials Project"}], "energy_above_that_mixture_meV_per_atom": 52}, "notes_on_the_results": {"notes": ["Through its 4 As and 4 F, La shares faces with 4 La, edges with 4 La and 4 Rh, and corners with 4 La and 8 Rh. Through its 4 As, Rh shares edges with 4 La and 4 Rh, and corners with 8 La and 4 Rh (Rh–As–Rh 109°).", "No lower state came from starting with parallel or opposed spins.", "It has no gap, as the valence and conduction bands overlap, by at least 0.29 eV."]}, "run_times": {"relaxation_and_ground_state": ["The learned potential PET-MAD, first guess at the structure, which DFT may not use (8 atoms): 16 s on 4 vCPUs (Intel Xeon).", "r²SCAN single point, 9 runs: from 8 s (8 atoms, 216 k-points, light settings) to 23 s (16 atoms, 128 k-points, spin-polarised, light settings) on 4 vCPUs (AMD EPYC), summing to 2.1 min.", "r²SCAN single point, 2 runs (16 atoms, spin-polarised, light settings): 9 s (128 k-points) and 9 s (108 k-points) on 16 vCPUs (AMD EPYC).", "r²SCAN relaxation (8 atoms, 294 k-points, 7 steps): 21 s on 4 vCPUs (AMD EPYC).", "r²SCAN single point with band energies, 2 runs (8 atoms, 294 k-points): 10 s (bands at 18 k-points) and 16 s (bands at 160 k-points) on 4 vCPUs (AMD EPYC).", "r²SCAN single point with band energies (8 atoms, 294 k-points, bands at 458 k-points): 10 s on 16 vCPUs (AMD EPYC).", "Together these used 20 vCPU-minutes."]}}